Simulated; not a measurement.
{"material": "P6₃/mcm Zr₅Ge₃(10-10) on I4₁/amd Sn(100)", "family": "joints between two conductors", "design": {"substrate": "Sn", "film": "Zr5Ge3", "fit": 1}, "method": "One abrupt interface between two stoichiometric slabs in vacuum, at 0 K, with the film strained to the substrate. Indices are on the axes of each space group's standard setting. Each crystal was relaxed beforehand in r²SCAN+rVV10 in VASP. The learned potential PET-MAD ranked its faces and endings, and with D3 chose the arrangement, and but for magnetic metals and some other magnets set the film's thinning and inner displacements and each slab's far face, which DFT holds as they are. r²SCAN+rVV10 in our DFT code (PAW, 480 eV, dipole correction) relaxed up to 6 Å on each side of the interface, and the same atoms of each slab alone, for up to three pairs of endings. The values are those of the pair with the highest work of separation less the cost of its two cuts, which is the potential's less what the bare slabs gain in DFT.", "check_against_measurements": {"summary": "The works were compared with published values for 30 pairs. The 6 pairs of solid elements, whose values rest on estimated surface energies, were 0.27 J/m² off (root mean square), but the 24 of a metal on a carbide, nitride or boride, mostly measured as liquid drops and then raised by 28% (the median by which the solid metals' calculated surface energies exceed their liquids' measured surface tensions), were 1.3 J/m² too high on average, and their differences hardly beat predicting none (1.15 against 1.26 J/m²). The work functions of 41 faces, nearly all of elements, were 0.31 eV off, and 0.11 eV too low on average. Works between other compounds, and the distance, are unchecked. About a fifth of the library was added after this comparison: most of its magnets, ordered alloys and semimetals, every crystal of over 24 atoms, and those with Pr, Nd or a noble gas.", "properties": {"work of separation": {"bar": "missed, with an error in a change of 1.18 J/m², against a bar of 0.45 and 1.44 for predicting no change", "least_change_taken_as_resolved": "1.45 J/m²"}, "contact potential": {"bar": "missed, with an error in a change of 0.41 eV, against a bar of 0.30 and 0.82 for predicting no change", "least_change_taken_as_resolved": "0.45 eV"}}}, "warnings": ["Nothing tests how far the two crystals would react in time, or whether this interface could be grown. Other faces, endings or oxygen contents can give very different values."], "substrate": {"formula": "Sn", "space_group": "I4_1/amd", "lattice_lengths_A": [5.836, 5.836, 3.185], "face": "(100)", "cells_in_the_ending": 1, "outer_planes_before_relaxing": "Sn₂, Sn₂ at 2.9 Å", "bare_work_function_eV": 4.11}, "film": {"formula": "Zr5Ge3", "space_group": "P6_3/mcm", "lattice_lengths_A": [8.062, 8.062, 5.594], "face": "(10-10)", "cells_in_the_ending": 1, "outer_planes_before_relaxing": "Zr₂, Zr₂ at 0.6 Å, Ge₂ at 0.9 Å, Ge₂ at 2.5 Å", "on_the_relaxed_bare_face": "each element's outermost atom lies at a depth of 0.0 Å for Zr and 0.4 Å for Ge", "note": "The lattice lengths are the unstrained crystal's, and the bare levels the strained film's.", "bare_work_function_eV": 3.54}, "fit": "2 cells of Zr₅Ge₃(10-10) on 5 of Sn(100), with [0001] along [010], in 93.0 Å² and 104 atoms; the film is strained by +4.3% and −1.2% in the plane and −0.4% along its normal", "values": {"work_of_separation_J_per_m2": 2.64, "shortest_distance_across_A": 2.9, "contact_potential_eV": -0.57}, "standard_errors": {}, "definitions": {"work_of_separation_J_per_m2": "The energy to part the interface into two relaxed slabs, with the film still strained.", "shortest_distance_across_A": "The shortest distance between an atom of the substrate and one of the film.", "contact_potential_eV": "The film's work function less the substrate's, on the bare faces that join."}, "search": ["the learned potential PET-MAD, with D3's dispersion, relaxed 30 placings of 3 pairs of endings, and has a work of separation of 2.70 J/m² for this one", "Sn ends, before relaxing and in one cell of its face, in Sn₂, Sn₂ at 2.9 Å", "Zr₅Ge₃ ends, before relaxing and in one cell of its face, in Zr₂, Zr₂ at 0.6 Å, Ge₂ at 0.9 Å, Ge₂ at 2.5 Å"], "other_endings": ["in the same DFT with Zr₅Ge₃ ending in Zr₂Ge₂, Zr₂ at 1.8 Å, Zr₂ at 2.3 Å, Ge₂ at 2.7 Å, which ranks 0.66 J/m² behind: contact potential −0.38 eV and work of separation 2.03 J/m², with a bare work function of 3.73 eV for Zr₅Ge₃ and Zr–Sn nearest across (its joined cell's furthest atom, of Sn, moved 2.24 Å; less sure, for a rearranged joined cell and a slab that may have changed form)", "in the same DFT with Zr₅Ge₃ ending in Ge₂, Zr₂ at 0.4 Å, Zr₂ at 0.9 Å, Zr₂Ge₂ at 2.7 Å, which ranks 0.80 J/m² behind: contact potential +0.30 eV and work of separation 1.84 J/m², with a bare work function of 4.40 eV for Zr₅Ge₃ and Ge–Sn nearest across (its joined cell's furthest atom, of Sn, moved 0.72 Å; less sure, for a slab that may have changed form)"], "bonding": "shortest distance across 2.90 Å (Zr–Sn, the film's atom first); contacts within 1.17 times their covalent radii and 0.7 Å of both atoms' shortest: Zr–Sn 30.1 per nm² at 2.90–3.59 Å, Ge–Sn 2.2 per nm² at 2.97 Å", "structure": {"cell_A": [[0.0, 5.836, 0.0], [-15.926, 0.0, 0.0], [0.0, 0.0, 36.0]], "symbols": "Sn Sn Sn Sn Sn Sn Sn Sn Sn Sn Sn Sn Sn Sn Sn Sn Sn Sn Sn Sn Sn Sn Sn Sn Sn Sn Sn Sn Sn Sn Sn Sn Sn Sn Sn Sn Sn Sn Sn Sn Zr Zr Ge Ge Zr Zr Zr Zr Ge Ge Ge Ge Zr Zr Zr Zr Zr Zr Ge Ge Zr Zr Zr Zr Ge Ge Ge Ge Zr Zr Zr Zr Zr Zr Ge Ge Zr Zr Zr Zr Ge Ge Ge Ge Zr Zr Zr Zr Zr Zr Ge Ge Zr Zr Zr Zr Ge Ge Ge Ge Zr Zr Zr Zr", "substrate_atoms": 40, "positions_from_the_learned_potential_A": [[-9.99, 2.92, 6.56], [-13.18, 0.0, 6.6], [-11.79, 5.84, 9.32], [-11.32, 2.92, 9.3], [-10.43, 2.83, 12.25], [-12.76, 5.45, 12.36], [-12.13, 4.92, 15.17], [-11.07, 2.03, 15.67], [-6.81, 2.92, 6.56], [-9.99, 0.0, 6.6], [-8.61, 5.84, 9.32], [-8.13, 2.92, 9.3], [-7.28, 3.22, 12.36], [-9.68, 5.77, 12.11], [-9.0, 0.05, 14.87], [-7.61, 3.41, 15.47], [-3.62, 2.92, 6.56], [-6.81, 0.0, 6.6], [-5.42, 5.84, 9.32], [-4.95, 2.92, 9.3], [-4.11, 3.24, 12.3], [-6.27, 0.33, 12.31], [-5.94, 0.86, 15.21], [-4.43, 3.77, 15.2], [-0.44, 2.92, 6.56], [-3.62, 0.0, 6.6], [-2.24, 5.84, 9.32], [-1.76, 2.92, 9.3], [-0.71, 2.84, 12.11], [-3.11, 0.3, 12.37], [-2.77, 0.49, 15.47], [-1.36, 2.96, 14.88], [-13.18, 2.92, 6.56], [-0.44, 0.0, 6.6], [-14.98, 5.84, 9.32], [-14.5, 2.92, 9.3], [-13.55, 2.53, 12.35], [-15.88, 5.74, 12.28], [-15.23, 4.97, 15.64], [-14.18, 2.01, 15.17], [-14.95, 4.36, 29.39], [-11.35, 1.44, 29.38], [-12.2, 4.35, 29.44], [-14.1, 1.44, 29.44], [-10.16, 4.35, 27.72], [-0.22, 1.44, 27.72], [-13.15, 5.81, 27.12], [-13.15, 2.89, 27.12], [-10.72, 1.43, 26.76], [-15.58, 4.35, 26.77], [-11.59, 4.36, 25.23], [-14.71, 1.43, 25.22], [-9.16, 5.81, 24.82], [-9.17, 2.9, 24.83], [-12.14, 1.44, 24.27], [-14.16, 4.35, 24.27], [-11.15, 4.36, 22.51], [-15.15, 1.44, 22.51], [-0.33, 4.35, 22.51], [-10.04, 1.44, 22.51], [-14.14, 4.43, 20.79], [-12.16, 1.51, 20.79], [-1.22, 5.81, 20.21], [-1.21, 2.89, 20.22], [-14.69, 1.52, 19.77], [-11.61, 4.45, 19.77], [-15.57, 4.4, 18.38], [-10.73, 1.47, 18.39], [-13.18, 0.18, 17.77], [-13.13, 3.09, 17.78], [-0.22, 1.51, 17.34], [-10.16, 4.44, 17.34], [-6.99, 4.36, 29.39], [-3.39, 1.44, 29.38], [-4.24, 4.35, 29.44], [-6.14, 1.44, 29.44], [-2.19, 4.35, 27.72], [-8.18, 1.44, 27.72], [-5.19, 5.81, 27.12], [-5.19, 2.89, 27.12], [-2.76, 1.43, 26.76], [-7.62, 4.35, 26.77], [-3.63, 4.36, 25.23], [-6.75, 1.43, 25.22], [-1.2, 5.81, 24.82], [-1.2, 2.9, 24.83], [-4.18, 1.44, 24.27], [-6.2, 4.35, 24.27], [-3.18, 4.36, 22.51], [-7.19, 1.44, 22.51], [-8.29, 4.35, 22.51], [-2.08, 1.44, 22.51], [-6.18, 4.28, 20.81], [-4.19, 1.37, 20.81], [-9.16, 5.81, 20.22], [-9.15, 2.9, 20.21], [-6.7, 1.32, 19.8], [-3.67, 4.24, 19.8], [-7.57, 4.34, 18.35], [-2.8, 1.42, 18.36], [-5.12, 5.64, 17.79], [-5.26, 2.72, 17.79], [-8.13, 1.31, 17.41], [-2.25, 4.23, 17.41]], "relaxed_positions_A": [[-9.99, 2.92, 6.56], [-13.18, 0.0, 6.6], [-11.79, 5.84, 9.32], [-11.32, 2.92, 9.3], [-10.38, 2.81, 12.36], [-12.77, 5.53, 12.32], [-12.11, 5.03, 15.15], [-11.05, 2.16, 15.47], [-6.81, 2.92, 6.56], [-9.99, 0.0, 6.6], [-8.61, 5.84, 9.32], [-8.13, 2.92, 9.3], [-7.23, 3.17, 12.31], [-9.67, 5.75, 12.12], [-9.04, 0.03, 14.89], [-7.66, 3.34, 15.33], [-3.62, 2.92, 6.56], [-6.81, 0.0, 6.6], [-5.42, 5.84, 9.32], [-4.95, 2.92, 9.3], [-4.06, 3.19, 12.29], [-6.31, 0.28, 12.3], [-5.98, 0.78, 15.18], [-4.4, 3.7, 15.18], [-0.44, 2.92, 6.56], [-3.62, 0.0, 6.6], [-2.24, 5.84, 9.32], [-1.76, 2.92, 9.3], [-0.7, 2.83, 12.11], [-3.14, 0.25, 12.32], [-2.73, 0.43, 15.35], [-1.34, 2.96, 14.88], [-13.18, 2.92, 6.56], [-0.44, 0.0, 6.6], [-14.98, 5.84, 9.32], [-14.5, 2.92, 9.3], [-13.54, 2.61, 12.31], [-15.92, 5.72, 12.36], [-15.26, 5.09, 15.47], [-14.19, 2.12, 15.15], [-14.95, 4.34, 29.39], [-11.35, 1.42, 29.38], [-12.2, 4.33, 29.44], [-14.1, 1.42, 29.44], [-10.16, 4.34, 27.72], [-0.22, 1.42, 27.72], [-13.15, 5.79, 27.12], [-13.15, 2.87, 27.12], [-10.72, 1.41, 26.76], [-15.58, 4.33, 26.77], [-11.59, 4.34, 25.22], [-14.71, 1.42, 25.22], [-9.16, 5.8, 24.82], [-9.17, 2.88, 24.83], [-12.14, 1.42, 24.27], [-14.16, 4.34, 24.27], [-11.15, 4.34, 22.51], [-15.15, 1.42, 22.51], [-0.33, 4.33, 22.51], [-10.04, 1.42, 22.51], [-14.15, 4.38, 20.77], [-12.15, 1.46, 20.77], [-1.21, 5.8, 20.17], [-1.21, 2.88, 20.21], [-14.69, 1.49, 19.78], [-11.61, 4.41, 19.79], [-15.55, 4.32, 18.33], [-10.75, 1.4, 18.33], [-13.19, 0.11, 17.78], [-13.11, 3.03, 17.78], [-0.21, 1.47, 17.35], [-10.16, 4.39, 17.35], [-6.99, 4.34, 29.39], [-3.39, 1.42, 29.38], [-4.24, 4.33, 29.44], [-6.14, 1.42, 29.44], [-2.2, 4.34, 27.72], [-8.18, 1.42, 27.72], [-5.19, 5.79, 27.12], [-5.19, 2.87, 27.12], [-2.76, 1.41, 26.76], [-7.62, 4.33, 26.77], [-3.63, 4.34, 25.22], [-6.75, 1.42, 25.22], [-1.2, 5.8, 24.82], [-1.2, 2.88, 24.83], [-4.18, 1.42, 24.27], [-6.2, 4.34, 24.27], [-3.18, 4.34, 22.51], [-7.19, 1.42, 22.51], [-8.29, 4.33, 22.51], [-2.08, 1.42, 22.51], [-6.19, 4.29, 20.79], [-4.19, 1.37, 20.78], [-9.17, 5.79, 20.22], [-9.16, 2.88, 20.17], [-6.71, 1.34, 19.81], [-3.66, 4.25, 19.81], [-7.57, 4.36, 18.31], [-2.8, 1.44, 18.31], [-5.12, 5.65, 17.78], [-5.26, 2.73, 17.78], [-8.15, 1.33, 17.4], [-2.23, 4.25, 17.4]], "largest_force_eV_per_A": 0.037}, "run_times": ["structure search with the learned potential PET-MAD and D3 (104 atoms): 186 s on 16 vCPUs (AMD EPYC).", "r²SCAN+rVV10 relaxation of a slab in our DFT code, 7 runs (40 to 104 atoms): 68 to 363 s each on 16 vCPUs (AMD EPYC).", "r²SCAN+rVV10 single point of a slab in our DFT code, 7 runs (40 to 104 atoms): 46 to 238 s each on 16 vCPUs (AMD EPYC)."]}